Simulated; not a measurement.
{"formula": "K4Np3PuS8", "space_group": "R-3m", "property": "Bader charges", "method": {"name": "r²SCAN+rVV10, with Bader's analysis of the density", "program": "our DFT code", "known_error": "In our tests on over 100 crystals, our DFT code's and VASP's mean charges of an element differed by 0.01 e in the median, and by about 0.3 e at most, in perchlorates, where our DFT code's match a calculation with all the electrons."}, "notes": ["A Bader charge is not an oxidation state: in a salt it's usually smaller, and in an alloy it also counts how the atoms share the space.", "Our own script averages the atoms' charges, and gives any maximum of the density on a bond between two like atoms of a non-metal or metalloid to those atoms.", "The values leave out spin–orbit coupling.", "The remaining notes are on the crystal's structure and ground state.", "A partly filled 5f shell has several states in r²SCAN, and a calculation can end in one that is up to 0.1 eV per atom above the lowest, with another gap and another ranking of the magnetic orders.", "The ground state's moments on neptunium and plutonium are the spins alone, without the orbital moments that spin–orbit coupling brings. The real moments on neptunium and plutonium, and their order, may be quite different, or they may vanish.", "r²SCAN puts the filled 5f levels of neptunium and plutonium too high and the empty ones too low, so the real gap may be much wider than r²SCAN's.", "r²SCAN+rVV10 can choose the wrong magnetic order, or give one to a crystal that really has none."], "caution": "The crystal's structure or ground state is in some doubt; see the notes after the results.", "structure": {"cell": {"a": 8.288, "c": 21.755}, "sites": [["K", "3a", 0, 0, 0], ["K", "9e", 0.5, 0, 0], ["Np", "9d", 0.5, 0, 0.5], ["Pu", "3b", 0, 0, 0.5], ["S", "6c", 0, 0, 0.2363], ["S", "18h", 0.1667, 0.8333, 0.0976]], "relaxed_in": "r²SCAN+rVV10", "starting_structure": "a calculated one from the Alexandria database"}, "values": {"mean_charges_e": {"K": 0.8, "Np": 1.88, "Pu": 1.8, "S": -1.33}, "mean_basin_volumes_Å3": {"K": 21.0, "Np": 21.2, "Pu": 21.0, "S": 32.9}}, "ground_state": {"method": "r²SCAN+rVV10", "program": "our DFT code", "energy_above_hull_meV_per_atom": 0, "magnetic_order": "ferromagnetic", "kind_of_order_is_decided_in_this_method": false}, "notes_on_the_results": {"notes": ["The remaining notes are on the crystal's structure and ground state.", "The magnetic order is undecided, since an order that lay near or below parallel spins in rougher runs has no final run on this structure."]}, "run_times": {"this_property": ["Our DFT code, r²SCAN+rVV10 single point with Bader charges, with its SCF unconverged (16 atoms, 8×8×8 k-mesh, spin-polarised): 16 min on 16 vCPUs (Intel Xeon).", "Our DFT code, r²SCAN+rVV10 single point with Bader charges (16 atoms, 8×8×8 k-mesh, spin-polarised): 41 min on 32 vCPUs (Intel Xeon).", "Together these used 26 vCPU-hours."]}}